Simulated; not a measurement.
{"formula": "BiI3", "space_group": "R-3", "property": "the band gap in LAK, TASK, mTASK or HLE17, semilocal stand-ins for a hybrid", "method": {"name": "a meta-GGA made for gaps, starting from the crystal as relaxed in r²SCAN+rVV10", "program": "VASP 6.6.1", "settings": {"functional": "HLE17"}, "run_in": "HLE17", "in_general": "Each meta-GGA is self-consistent on the ground state's structure and magnetic order, without spin–orbit coupling. In our tests against measured gaps, mean errors for s–p semiconductors and wide-gap insulators were: TASK +0.1 and −0.5 eV, mTASK +0.4 and +0.5, LAK −0.2 and −2.4, HLE17 −0.3 and −1.7, and r²SCAN −0.6 and −2.5. All were low for oxides with empty d shells, and TASK averaged −0.7 in oxides and fluorides. VASP gives the levels, and our own scripts find the band edges. Any check in GPAW calls Libxc through a wrapper of our own for LAK and HLE17, and makes some of its PAW files afresh.", "caveats": ["HLE17's authors scaled its exchange and correlation empirically, partly to match semiconductors' measured band gaps, and this crystal may have been among those used."]}, "values": {"band_gap_in_HLE17_in_eV": 2.83, "excess_of_the_least_direct_gap_over_the_band_gap_in_HLE17_in_eV": 0.02}, "structure": {"cell": {"a": 7.55, "c": 20.871}, "sites": [["Bi", "6c", 0, 0, 0.1666], ["I", "18f", 0.0033, 0.3353, 0.9198]], "relaxed_in": "r²SCAN+rVV10", "starting_structure": "a measured one from the Crystallography Open Database"}, "notes_on_the_results": {"notes": ["Band gap in HLE17, by VASP, on the structure that r²SCAN+rVV10 gave: 2.83 eV, indirect, from a point near k = (0.08, 0.09, 0.73) to the zone-boundary point k = (0, 0, 1.5). At their nearest, the two edges' k-points lie 0.27 Å⁻¹ apart. The least direct gap is 2.85 eV, at a point near k = (0, 0, 1). Here k is in the reciprocal axes of the conventional cell.", "Band gap in r²SCAN+rVV10 itself, by our DFT code in the ground state: 2.72 eV, indirect, from a point near k = (0.09, 0.11, 0.76) to a point near k = (0, 0, 1)."]}, "run_times": {"this_calculation": ["VASP, HLE17 ground state and band-edge search (8 atoms, 3×3×3 k-mesh): 4.7 min on 16 vCPUs (Intel Xeon)."]}}